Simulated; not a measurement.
{"formula": "MgIr2Si2", "space_group": "I4/mmm", "property": "electric field gradients and quadrupole couplings", "method": {"name": "r²SCAN", "program": "dft", "known_error": "These runs use's own PAW data, which differ from the ground state's."}, "notes": ["The gradients are for atoms at rest. Vzz is the tensor's principal value of largest size. A coupling is the size of eQVzz/h, for the isotope's tabulated quadrupole moment Q (Stone, IAEA, INDC(NDS)-0833, 2021).", "Spin–orbit coupling is left out, which can move the gradients at and beside Ir. In our tests it moved some heavy elements' by next to nothing, and Bi's in Bi₂Se₃ by over half."], "caution": "Some of these results are doubtful; see the notes after them.", "values": {"sites": {"Mg": {"Vzz_1e21_V_per_m2": -0.72, "asymmetry": 0.0, "isotope": "25Mg", "quadrupole_coupling_size_MHz": 3.48, "highest_NQR_line_MHz": 1.04}, "Ir": {"Vzz_1e21_V_per_m2": 5.97, "asymmetry": 0.0, "Vzz_axis": "along c", "isotope": "191Ir", "quadrupole_coupling_size_MHz": 118, "highest_NQR_line_MHz": 58.9}, "Si": {"Vzz_1e21_V_per_m2": -1.89, "asymmetry": 0.0}}}, "structure": {"cell": {"a": 4.058, "c": 9.557}, "sites": [["Mg", "2a", 0, 0, 0], ["Ir", "4d", 0, 0.5, 0.25], ["Si", "4e", 0, 0, 0.3786]], "relaxed_in": "r²SCAN", "starting_structure": "a calculated one from the Alexandria database"}, "ground_state": {"method": "r²SCAN", "program": "dft", "energy_above_hull_meV_per_atom": 48, "magnetic_order": "none"}, "notes_on_the_results": {"notes": ["By Löwdin's projections in the DFT code, Ir's d orbitals hold 8.22 electrons, and dxy + dx²−y² − (dxz + dyz)/2 − dz² is −0.24, with z along the axis of Vzz. These counts move charge from anions to cations, so they compare only between sites with like neighbours, and to about 0.03 electron. A positive imbalance makes Vzz more positive, but uneven p orbitals, which aren't counted, often outweigh it.", "The gradient at Ir is less sure than the known error says.", "At Mg and Si, a coarser mesh of k-points may change the gradient by up to a quarter, or by 0.04 × 10²¹ V/m² where it is small.", "The remaining notes are on the crystal's structure and ground state.", "Another structure of this formula, one from Alexandria in space group P4/nmm, lies 21 meV per atom below the crystal."]}, "run_times": {"this_property": ["r²SCAN single point with electric field gradients (5 atoms, 4,800 k-points): 70 s on 4 vCPUs (Intel Xeon).", "r²SCAN single point with electric field gradients on a coarser k-mesh as a check (5 atoms, 3,087 k-points): 23 s on 4 vCPUs (Intel Xeon).", "r²SCAN single point (5 atoms, 1,152 k-points): 6 s on 4 vCPUs (AMD EPYC).", "Together these used 6.6 vCPU-minutes."]}}